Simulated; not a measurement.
{"film": "amorphous In–Ga oxide (In:Ga = 2:1)", "defect": "one added H", "method": "Plane-wave PAW DFT in VASP 6.6.1, with the potentials In_d, Ga_d_GW, Zn, O and H, at 450 eV, in a periodic amorphous cell of about 72 metal atoms, made self-consistent at the one k-point (¼, ¼, ¼). Each run begins with a rough one in PBEsol, which in a charged cell gives a BRMIX warning, as it starts from neutral atoms. Every run is a single point at a structure that r²SCAN relaxed in our DFT code, in a cell that a learned potential had quenched. A defect's structure is a minimum from a search about one site. It needn't be the lowest there, nor its charge the stable one. The cell has one defect for about 100 O, and a uniform background cancels any charge. Its O are matched to the perfect film's by the least movement, which also names any vacant site, and a distance from the defect is from the nearest of that site and its H. r²SCAN and LAK are meta-GGAs, and HSE06 is a screened hybrid. A shift is a core electron's binding energy, as XPS sees it, less its element's mean in the perfect cell. An initial-state shift has no hole, and is that of the depth of r²SCAN's 1s level, for the metals too. A shift with the hole comes from the cost in total energy of taking an electron from one atom's O 1s, In 3d, Ga 2p or Zn 2p shell and out of the cell, while the valence electrons relax, without spin, and the atoms and the other core electrons are held. That cost less the 1s level's depth is set against its mean over eight O, or two atoms of that metal, drawn at random from the perfect cell, and the difference is added to the initial-state shift. A defect's cell is aligned with the perfect one on the levels of the half of the atoms that lie furthest from the defect. The atoms described are any hydroxyl's O, the nearest metal to any H on metal and, where electrons are trapped, the nearby metal or pair of metals whose spheres gain most s electrons in r²SCAN. Beside an H, those must also match the metals that hold the electrons in our DFT code. If that leaves no O or no metal, the most changed one is added, which is that within 4 Å whose 1s level the defect moves most, up or down. In, Ga and Zn count as bonded to O within 2.65, 2.35 and 2.5 Å, and to H within 2.45, 2.2 and 2.25, and H to O within 1.3.", "film's_making": "The film is modelled by 8 cubic, periodic and stoichiometric cells of 180 atoms, with no surface and no hydrogen of their own. A learned potential cooled each from a melt, at 10 K/ps from 1,900 to 700 K, at no pressure. r²SCAN relaxed the cells to zero pressure, though a cube keeps a shear stress of about 1 GPa, and aged them: it put a vacancy (neutral, and +2) or a proton at each O, or a hydride beside each metal atom, relaxed, undid that and relaxed again, and kept any form that was over 0.04 eV lower with no O–O or metal–metal bond. A wider search can still find lower ones. A sputtered or ALD film isn't made so, and its structure may differ.", "known_errors": "An initial-state shift can have the wrong sign beside a defect: in our first 450 or so defects, r²SCAN's hole added 0.4 to 1.0 eV at a hydroxyl, and took 0.3 to 1.0 eV from a metal with trapped electrons, 0.2 ± 0.1 from a hydride's metal and 0.1 ± 0.2 from an O beside a vacancy. Beside a charged defect that was alone, with no free carriers, the shifts would be roughly 0.2 eV higher for each positive charge and lower for each negative one, which can be 100% of them, and that isn't added. The few drawn atoms leave the zero of the shifts with a hole unsure by about 0.04 eV, or 8% of a shift of 0.5 eV. In five defects' cells, a cutoff of 600 eV or four k-points moved r²SCAN's shifts by at most 0.01 eV, or 2% of their mean size. Between gases, such shifts were within about 5% of those of PySCF with all electrons, though each metal had only two or three gases. No larger cell was tried, and no second code has repeated a film.", "lab_check": "Against hydroxyls' measured O 1s shifts in eight crystalline hydroxides and oxyhydroxides, r²SCAN's were 14% (0.16 eV) off on average, mostly too small, which passes our bar of 25%. LAK's and HSE06's were 12% off. In amorphous InGaZnO₄, ZnGa₂O₄ and ZnAl₂O₄, seven separations of O 1s from a metal's line, less the same in that metal's own oxide, were 92% (0.23 eV) off in r²SCAN, which misses that bar, though the sources themselves scatter by 0.1 to 0.3 eV. The shifts of metal–metal bonds in GaSe and InSe had the right sign and were 33% too small, but are too few for a test. No shift at a vacancy or a hydride was checked.", "series": "XPS shifts: added H atoms in amorphous In–Ga oxide (In:Ga = 2:1)", "cell": {"name": "cell 4, site 168", "atoms_with_no_defect": "In48 Ga24 O108", "side_Å": 13.19, "film's_density_g/cm³": 6.44}, "charge": "+1", "hydrogen_is": "a hydroxyl", "atoms_within_4_Å_of_the_defect_or_described_below,_by_their_numbers_in_this_cell,_xyz_in_Å": "H 180: 0.00 0.00 0.00; O 146: 0.15 -0.60 -0.81; O 171: -0.57 0.81 1.12; Ga 61: 0.52 0.81 -2.20; Ga 48: 1.22 -2.08 -0.03; Ga 69: -1.71 -0.69 1.58; O 177: -0.45 -2.22 1.09; O 110: 2.52 -0.81 0.47; O 101: 1.96 1.54 -1.08; In 34: -1.92 -1.43 -1.41; O 125: -0.56 2.38 -1.61; O 168: -2.90 -0.42 0.13; In 20: -0.62 2.83 0.50; In 23: 0.75 0.88 2.76; O 147: -0.96 -0.31 -3.02; Ga 67: 3.35 0.44 -0.62; O 169: -0.97 -0.57 3.27; O 166: 1.14 2.80 1.96; O 152: 1.65 -0.71 -3.26; O 164: 1.85 -0.95 3.11; O 75: -0.65 -2.99 -2.31; O 116: -2.76 2.76 0.08; O 167: 2.04 -2.90 -1.64", "atoms": [{"line": "O 1s of atom 146", "is": "a hydroxyl's O", "neighbours_(and_how_many_O_each_metal_has)": "Ga at 1.99 Å (5 O), Ga at 2.01 Å (6 O), In at 2.31 Å (6 O); H at 1.022 Å", "from_the_defect_Å": 1.02, "in_the_perfect_film": "Ga at 1.86 Å (5 O), Ga at 1.87 Å (6 O), In at 2.15 Å (6 O)", "moved_from_there_Å": 0.19, "initial-state_shift_in_r²SCAN_eV": 0.76, "of_which_the_change_from_the_perfect_film_eV": 1.32, "shift_with_the_hole_eV": {"r²SCAN": 1.32, "LAK": 1.4, "HSE06": 1.31}}, {"line": "In 3d of atom 20", "is": "the most changed metal within 4 Å", "neighbours": "O at 2.11, 2.12, 2.16, 2.19, 2.29 and 2.35 Å; nearest metal Ga at 3.05 Å", "from_the_defect_Å": 2.94, "in_the_perfect_film": "O at 2.08, 2.10, 2.13, 2.19, 2.35 and 2.36 Å; nearest metal Ga at 3.16 Å", "moved_from_there_Å": 0.1, "initial-state_shift_in_r²SCAN_eV": 0.17, "of_which_the_change_from_the_perfect_film_eV": 0.42, "shift_with_the_hole_eV": {"r²SCAN": 0.14, "LAK": 0.17, "HSE06": 0.14}}], "other_atoms_within_4_Å": {"columns": "the atom (and its neighbours), its distance from the defect in Å, its initial-state shift in r²SCAN, and the change in that from the perfect film, in eV", "rows": ["O 171 (In2Ga) 1.49 0.16 0.72", "Ga 61 (6 O) 2.40 0.17 0.21", "Ga 48 (5 O) 2.41 0.45 0.40", "Ga 69 (5 O) 2.43 0.28 0.34", "O 177 (In2Ga2) 2.51 0.69 0.31", "O 110 (InGa2) 2.69 -0.09 0.10", "O 101 (InGa2) 2.72 -0.28 -0.03", "In 34 (6 O) 2.78 0.34 0.28", "O 125 (In2Ga2) 2.92 0.52 0.30", "O 168 (InGa2) 2.93 0.21 0.25", "In 23 (5 O) 2.99 0.28 0.27", "O 147 (In2Ga2) 3.18 -0.05 0.11", "Ga 67 (4 O) 3.43 -0.34 0.02", "O 169 (In3Ga) 3.46 0.09 0.40", "O 166 (In4) 3.61 0.23 0.22", "O 152 (Ga4) 3.72 0.38 0.01", "O 164 (In4) 3.74 0.24 0.16", "O 75 (In3Ga) 3.83 0.37 0.15", "O 116 (In2Ga) 3.91 -0.28 0.28", "O 167 (In2Ga2) 3.91 0.50 0.13"]}, "initial-state_shifts_in_r²SCAN_of_the_cell's_107_O_other_than_a_hydroxyl's": {"mean_change_from_the_perfect_film_of_the_14_within_4_Å_eV": 0.22, "greatest_eV": {"here": 0.71, "at_the_same_sites_in_the_perfect_film": 0.6}, "number_over_+0.8_eV": {"here": 0, "at_the_same_sites_in_the_perfect_film": 0}}, "rough_addition_to_the_shifts_beside_the_defect_if_it_were_alone,_with_no_background_or_free_carriers,_as_a_point_charge_in_the_film's_calculated_static_permittivity_eV": 0.17, "mean_seconds_for_one_hole_on_16_vCPUs,_with_the_last_two_starting_from_r²SCAN's_orbitals": {"the start in PBEsol": 288, "r²SCAN": 472, "LAK": 710, "HSE06": 2961}, "run_times": ["r²SCAN ground state, with core levels and field gradients, in VASP, 2 runs (180 to 181 atoms): 723 to 1,107 s each on 16 vCPUs (AMD EPYC).", "single points with a core hole in r²SCAN, then LAK, then HSE06, in VASP, 2 runs (181 atoms): 3,829 to 5,036 s each on 16 vCPUs (AMD EPYC).", "LAK ground state, with core levels and field gradients, in VASP (181 atoms): 887 s on 16 vCPUs (Intel Xeon).", "HSE06 ground state, with core levels and field gradients, in VASP (181 atoms): 3,046 s on 16 vCPUs (AMD EPYC)."]}